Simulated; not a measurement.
{"what": "Modifying a surface, as before an etch: Cl replaced by F, on Si₀.₅Ge₀.₅(100)-(2×1), with one Cl on each dimer atom", "coverage": "8 exchanges in the cell, which is 6.5 per nm², or 1 for each (1×1) cell of the unreconstructed face", "series": "The coverage changes, through 1, 2, 4, 6 and 8 in the cell.", "method": "Plane-wave PAW DFT in our DFT code, with a smooth cutoff centred on 570 eV, a Γ-centred 3×3 mesh, a dipole correction, and Gaussian smearing of 0.02 eV, extrapolated to zero. Slabs and gases were relaxed in r²SCAN+rVV10. RPBE, rev-vdW-DF2 and HSE06 are single points on the r²SCAN+rVV10 structures and lattice, and of those only rev-vdW-DF2 has dispersion. The cell keeps the untreated lattice, so a modified layer can be strained. Energies have no zero-point, thermal or spin–orbit terms, and none is a barrier. Each slab's energy had a search for lower electronic states, spin-polarised ones included (a lighter one in HSE06). Each gas is the lowest of a few shapes, in each functional's own lowest spin, which needn't be the measured ground state.", "starting_surface": "Cl₈Ge₂₈H₁₆Si₂₈, over 122.5 Å². The slab was cut from the bulk crystal, with 7 atomic layers and an H-capped back. The lowest 2 layers and their H are held. The alloy is one random arrangement, with each layer half Ge and every dimer Si–Ge, whereas Ge gathers at a real face.", "search": "Basin hopping with short anneals, on the learned potentials PET-MAD-XS and PET-MAD-S (1.6), which have no spin, tried 7,586 structures, with the added atoms on the surface, in its bonds and beneath it. From the lowest, 400 more were tried on another learned potential. The lowest structures from other starting surfaces and at a neighbouring coverage (after a further search) were also tried here, first on a learned potential. The structure shown was missed by this coverage's own search, and taken from another calculation of the same atoms. The surface's own atoms could move, but none was added or lost beyond the exchange, which fixes only the net composition. A structure didn't count if a molecule had come off, if two like added atoms had bonded, if one lay among the held atoms, or if it stood over 6 Å above the starting top. In a rebuilt layer Si and Ge could change places, so its mean, and its step from a plain overlayer, can include that gain. DFT calculated 21 of them and relaxed 20, with PET-MAD-S choosing the optimiser's steps. The lowest in this cell needn't be the real surface's form, nor one that it can reach.", "known_errors": "This kind's check against measurements passed for structures, and missed for energies and levels. In r²SCAN+rVV10, 25 bond lengths of adatoms on metals, Si and Ge were off by a mean 1.3% (0.03 Å), and the commonest site was right in all 30 layers, though for I on Ni(100) the lowest structure was a rebuilt one, and not the measured overlayer. It overbound H, O, Cl and I on metals by a mean 12% of the bond to the free atom (0.41 eV in 14 cases, against a mark of 8%), and by 28% in the four with a halogen. On those 14, rev-vdW-DF2 erred by 12% and RPBE by 5%. They take the lowest calculated coverage, which can be below the measured one. In r²SCAN+rVV10, eight changes of a work function, ionisation energy or electron affinity were off by a mean 38% (0.51 eV, against a mark of 25%), and 11 of 12 measured signs were right. The largest error was 87% (2.6 eV), for O on diamond, where the search found a rebuilt layer that the real surface needn't have. No binding energy was checked on a semiconductor. Against nine measured enthalpies of reactions among main-group gases, the bare electronic energies were off by a mean 2% (0.16 eV) in r²SCAN+rVV10, 8% in RPBE, 5% in rev-vdW-DF2 and 2% in HSE06. Against four of tungsten's fluorides, which also lack spin–orbit coupling, r²SCAN+rVV10 overbound by a mean 7% (0.9 eV). Removal energies haven't been checked against measurements, and aren't etch rates. They can jump by several eV between coverages, with how well the hole heals. Of about 1,600 whose remaining atoms another calculation also reached, a fifth were over 10% lower with the rest in its lowest known form. RPBE's removal energies can be far below the others'. In one test each on Si, TiN and HfO₂, relaxing the slabs in RPBE at its own volume raised them by 1, 5 and 19% (up to 0.65 eV), which closed under a fifth of that difference. A second search, twice as hard and from another seed, ended over 0.05 eV a cell above or below the first in 3 of 78 plain overlayers, and in 33 of 76 rebuilt layers. Those 33 differed by a median 3% of the mean reaction energy (0.04 eV), and four by over 10%. On the same structures and one k-point, VASP differed from our DFT code by a mean 0.7% in both 173 reaction energies (0.01 eV) and 100 removal energies (0.03 eV). Lower structures can still have been missed. A rebuilt layer's shift of levels depends on the structure that its search ended in, which all the methods share. In 76 such layers a second search moved it by a mean 22% (0.24 eV) in r²SCAN+rVV10, and by up to 2 eV, with a change of sign. It moved 78 plain overlayers' shifts by a mean 4%, and seven of those by 0.05 to 0.5 eV.", "lowest_structure_in_r²SCAN+rVV10": "Back bonds broken in the cell, besides those of the atoms that were exchanged: 12. Added atoms that lie beneath a neighbour: 0. Atoms other than H, N, O, S and halogens that lie over 1.2 Å from the starting places that they best match: 2 Ge (up to 5.2 Å) and 3 Si (up to 4.8 Å; 1 lifted by over 1.5 Å, and at most 2.1). New bonds among the surface's own atoms: 4 Ge–Ge, 3 Si–Si and 3 Ge–Si.", "reaction_energies_eV (negative is downhill)": [{"reaction": "Cl(surface) + HF(g) → F(surface) + HCl(g)", "methods_on_its_sign": "they agree", "mean_from_6_to_8_in_the_cell": {"r²SCAN+rVV10": -0.18, "RPBE": -0.24, "rev-vdW-DF2": -0.15, "HSE06": -0.2}}, {"reaction": "Cl(surface) + 1/2 F₂(g) → F(surface) + 1/2 Cl₂(g)", "methods_on_its_sign": "they agree"}], "taking_off_an_atom": {"about": "The energy to take one atom of the surface into the gas, alone or with ligands from within 5 Å. PET-MAD-S ranked up to 12 unlike atoms that have enough within that reach, mostly with only their own and the nearest others, and DFT relaxed what the easiest of those left behind. That had no further search, so each value is an upper bound on its reaction's energy in this cell. A lone atom was taken from a modified site. Bonds and moves are net changes, since a like atom can drop into the hole. Only these products were tried.", "from_this_surface": [{"leaves_as": "SiF₃(g)", "its_unpaired_electrons_in_r²SCAN+rVV10": 1, "energy_eV": {"RPBE": 2.45, "rev-vdW-DF2": 2.85, "HSE06": 2.83}, "methods_on_the_sign": "they agree", "bonds_cut": {"Ge–Si": 1}, "its_ligands": "It had 3 of its 3 ligands already.", "atoms_tried": 6, "largest_move_of_the_rest_Å": 0.05}, {"leaves_as": "SiF₄(g)", "its_unpaired_electrons_in_r²SCAN+rVV10": 0, "energy_eV": {"RPBE": 1.31, "rev-vdW-DF2": 1.68, "HSE06": 1.55}, "methods_on_the_sign": "they agree", "bonds_cut": {"Ge–Si": 1, "Si–F": 1}, "its_ligands": "It had 3 of its 4 ligands, and took 1 from other atoms.", "atoms_tried": 6, "largest_move_of_the_rest_Å": 0.07}, {"leaves_as": "GeF₄(g)", "its_unpaired_electrons_in_r²SCAN+rVV10": 0, "energy_eV": {"RPBE": 5.21, "rev-vdW-DF2": 5.85, "HSE06": 5.86}, "methods_on_the_sign": "they agree", "bonds_cut": {"Ge–Ge": 1, "Ge–Si": 3, "Si–F": 4}, "net_bonds_gained_by_the_rest": {"Ge–Si": 1, "Si–Si": 2}, "its_ligands": "It had none of its 4 ligands, and took 4 from other atoms.", "atoms_tried": 3, "largest_move_of_the_rest_Å": 2.33}], "from_the_starting_surface": [{"leaves_as": "SiCl(g)", "its_unpaired_electrons_in_r²SCAN+rVV10": 1, "energy_eV": {"r²SCAN+rVV10": 5.52, "RPBE": 4.19, "rev-vdW-DF2": 4.82, "HSE06": 5.25}, "methods_on_the_sign": "they agree", "bonds_cut": {"Ge–Si": 3}, "its_ligands": "It had 1 of its 1 ligand already.", "atoms_tried": 5, "largest_move_of_the_rest_Å": 1.07, "with_the_rest_in_its_lowest_known_form": {"about": "Another calculation reached a lower structure of the remaining atoms, from another starting surface on the same held atoms. Getting there from this one may take several hops, which weren't calculated.", "energy_eV": {"r²SCAN+rVV10": 4.73, "RPBE": 3.87, "rev-vdW-DF2": 4.17, "HSE06": 4.58}}}, {"leaves_as": "GeCl(g)", "its_unpaired_electrons_in_r²SCAN+rVV10": 1, "energy_eV": {"r²SCAN+rVV10": 5.09, "RPBE": 3.73, "rev-vdW-DF2": 4.45, "HSE06": 4.82}, "methods_on_the_sign": "they agree", "bonds_cut": {"Ge–Ge": 2, "Ge–Si": 1}, "its_ligands": "It had 1 of its 1 ligand already.", "atoms_tried": 6, "largest_move_of_the_rest_Å": 0.96, "with_the_rest_in_its_lowest_known_form": {"about": "Another calculation reached a lower structure of the remaining atoms, from another starting surface on the same held atoms. Getting there from this one may take several hops, which weren't calculated.", "energy_eV": {"r²SCAN+rVV10": 4.63, "RPBE": 3.32, "rev-vdW-DF2": 3.97, "HSE06": 4.39}}}]}, "the_modified_layer": {"about": "All in r²SCAN+rVV10, as means over each group. For the surface's own atoms, two numbers are the values before and after the modification. Bonds are judged by distance. A back bond joins two of the starting surface's atoms, other than H and terminal groups, and counts as broken once it's 25% longer or another atom has gone into it. ICOHP (more negative for a stronger covalent bond, and not a bond energy) and the bond order ICOBI come from our DFT code's own, still provisional projection, and compare only between bonds of the same elements. Bader's charges are left out where their basins are in doubt. Löwdin's depend on the projection, and show only trends.", "added_atoms": [{"atoms": "8 F, bonded to 1 Si", "height_over_those_Å": 1.0, "Bader_charge_e": -0.87, "Löwdin_charge_e": -0.46, "F–Si": {"length_Å": 1.591, "ICOHP_eV": -8.43, "ICOBI": 0.68}}], "lowest_and_highest_added_atom_over_the_starting_top_Å": [-1.15, 1.03], "mean_distance_to_the_nearest_like_added_atom_Å": {"F": 2.78}, "the_surface's_atoms": [{"atoms": "3 Si, bonded to 1 F of the added atoms", "rise_Å": -0.04, "Bader_charge_e": [0.94, 1.0], "change_of_Löwdin_charge_e": 0.3, "back_bonds_an_atom": {"before": 3.0, "broken": 1.3, "new": {"Si": 1.0, "Ge": 0.3}}, "kept_back_bonds": {"to": "Ge, Si", "length_Å": [2.387, 2.44], "ICOHP_eV": [-5.36, -5.23], "ICOBI": [0.872, 0.862]}}, {"atoms": "1 Si, bonded to 2 F of the added atoms", "rise_Å": 1.25, "Bader_charge_e": [0.28, null], "change_of_Löwdin_charge_e": 1.19, "back_bonds_an_atom": {"before": 4.0, "kept": 1.0, "broken": 3.0, "new": {"Si": 1.0}}, "kept_back_bonds": {"to": "Ge", "length_Å": [2.401, 2.374], "ICOHP_eV": [-5.36, -5.8], "ICOBI": [0.884, 0.849]}}, {"atoms": "1 lifted Si, bonded to 3 F of the added atoms", "rise_Å": 2.13, "Bader_charge_e": [0.94, 2.62], "change_of_Löwdin_charge_e": 1.33, "back_bonds_an_atom": {"before": 3.0, "kept": 0.0, "broken": 3.0, "new": {"Ge": 1.0}}}], "broken_back_bonds_in_the_cell": 12}, "levels_eV": {"about": "The edges are the highest filled and lowest empty levels on the mesh, from the vacuum over the top face. The whole slab's are often states of its untreated back, so the upper half's take only levels with a third or more of their weight above about the starting slab's middle, and can jump by 1 eV or more as a level crosses that share. They are a thin slab's, which may be surface states, and aren't the bulk's ionisation energy or electron affinity.", "edges": {"r²SCAN+rVV10": {"before": {"whole_slab": [-6.29, -5.0], "upper_half": [-6.29, -5.0]}, "after": {"whole_slab": [-6.17, -5.57], "upper_half": [-6.17, -5.57]}}, "HSE06": {"before": {"whole_slab": [-6.58, -4.89], "upper_half": [-6.58, -4.89]}, "after": {"whole_slab": [-6.38, -5.51], "upper_half": [-6.38, -5.51]}}}, "rise_of_the_vacuum_level_over_the_held_atoms'_potential": {"RPBE": -0.18, "rev-vdW-DF2": -0.14, "HSE06": -0.17}}, "other_structures": {"others_that_r²SCAN+rVV10_relaxed_to_within_0.01_to_0.2_eV_a_cell": 0, "some_with_other_sites_or_bonds (which needn't be the next lowest)": [{"r²SCAN+rVV10_energy_above_this_one_eV_a_cell": 0.71, "added_atoms": "8 F bonded to 1 Si. Broken bonds of the surface's own: 8. New ones: 5."}, {"r²SCAN+rVV10_energy_above_this_one_eV_a_cell": 2.26, "added_atoms": "4 F bonded to 1 Ge; 4 F bonded to 1 Si. Broken bonds of the surface's own: 0."}]}, "structure": {"about": "Relaxed in r²SCAN+rVV10, in Cartesian Å, and without its 56 deepest atoms.", "cell": [[11.067, 0.0, 0.0], [0.0, 11.067, 0.0], [0.0, 0.0, 31.0]], "added": ["F 2.32 1.50 14.20", "F 3.43 3.77 13.97", "F 1.05 3.43 13.13", "F 5.29 0.09 12.63", "F 2.56 8.42 12.59", "F 0.21 11.00 12.56", "F 9.12 7.39 12.18", "F 7.32 9.20 12.02"], "others": ["Si 2.47 2.74 13.26", "Ge 5.99 5.23 11.48", "Si 8.26 8.25 11.15", "Si 4.95 0.46 11.11", "Ge 3.25 2.21 11.10", "Si 2.13 8.72 11.07", "Si 0.53 10.57 11.05", "Ge 7.82 3.71 10.74", "Ge 4.29 4.14 9.98", "Ge 6.89 1.47 9.97", "Ge 10.05 4.58 9.92", "Ge 9.72 9.66 9.91", "Ge 1.11 6.76 9.89", "Si 6.90 6.85 9.87", "Si 4.02 9.68 9.87", "Si 1.46 1.29 9.80"]}, "beyond_DFT": {"method": "The RPA is exact exchange and the random-phase approximation's correlation on PBEsol's orbitals, in our DFT code, as single points without spin on the r²SCAN+rVV10 structures, and rSE adds renormalised single excitations. The slabs have one shifted k-point, or 2×2 where that needed a large correction, and 10 Å or more of vacuum, and the response a cutoff of 200 eV, with our DFT code's own corrections for the mesh and that cutoff. A 2×2 mesh moved three such energies by at most 2%, and six with large corrections by 1 to 22% (about 0.02 eV at most). 400 eV moved three on Si(100) by about 1%. These values haven't been checked against measurements.", "k_mesh": "1×1", "reaction": "Cl(surface) + HF(g) → F(surface) + HCl(g)", "mean_from_the_starting_surface_eV": {"RPA": -0.17, "RPA+rSE": -0.22}}, "run_times": ["r²SCAN+rVV10 relaxation of the starting surface in our DFT code, with other functionals' single points (80 atoms): 622 s on 16 vCPUs (AMD EPYC).", "r²SCAN+rVV10 relaxations of a gas in our DFT code, with other functionals' single points, 9 runs (2 to 5 atoms): 69 to 1,851 s each on 8 vCPUs (AMD EPYC).", "relaxations with the treatment undone, on the learned potential PET-MAD-S (1.6): 101 s on 16 vCPUs (AMD EPYC 9755).", "r²SCAN+rVV10 relaxations of the surfaces that products leave behind, in our DFT code, with other functionals' single points (78 atoms): 17,823 s on 16 vCPUs (AMD EPYC 9755).", "HSE06 single points in our DFT code, from r²SCAN+rVV10's states (78 atoms): 5,052 s on 32 vCPUs (AMD EPYC 9755).", "a look for atoms to remove, on the learned potential PET-MAD-S (1.6): 67 s on 16 vCPUs (Intel Xeon).", "basin hopping on the learned potentials PET-MAD-XS and PET-MAD-S (1.6), 4 runs (80 atoms): 968 to 1,188 s each on 16 vCPUs (AMD EPYC, Intel Xeon).", "random changes to structures, with no calculation, 2 runs: 4 s each on 4 vCPUs (Intel Xeon).", "relaxations with a learned potential, and not DFT, 7 runs (80 atoms): 1 to 24 s each on one shared H100.", "r²SCAN+rVV10 relaxations of a coverage's candidates in our DFT code, with other functionals' single points, 2 runs (80 atoms): 1,443 to 12,477 s each on 16 vCPUs (AMD EPYC 9755).", "r²SCAN+rVV10 relaxations of the surfaces that products leave behind, in our DFT code, with other functionals' single points (75 atoms): 7,472 s on 32 vCPUs (AMD EPYC 9755).", "HSE06 single points in our DFT code, from r²SCAN+rVV10's states (75 atoms): 131 s on one H100.", "a look for atoms to remove, on the learned potential PET-MAD-S (1.6): 51 s on 32 vCPUs (AMD EPYC 9755).", "the RPA on PBEsol's orbitals, in our DFT code, 3 runs (2 to 80 atoms): 12 to 67 s each on one H100.", "the RPA on PBEsol's orbitals, in our DFT code (2 atoms): 10 s on one H200."]}